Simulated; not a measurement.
{"material": "amorphous SiO₂/largely crystalline HfO₂ with an oxide layer of 75% Zr and 25% B", "family": "dipole layers between amorphous silica and largely crystalline hafnia", "design": {"dopant": "B", "codopant": "Zr", "share": 75}, "added_cations_1e14_per_cm2": {"B": 1.81, "Zr": 5.44}, "method": "Learned potentials made this structure. NEP89 quenched the two films, and PET-MAD relaxed them, and then, with every mass set to 25 u, melted the middle of the stack at 5000 K, held it at 3200 K for 4.5 ps, cooled it to 1400 K in 9 ps and then to 100 K, and relaxed it. r²SCAN at 500 eV (PAW, Γ point, dipole correction) then relaxed it for up to 12 steps, towards 0.12 eV/Å. Atoms tagged 0 stayed where the potentials put them, and those tagged 2 moved as one body. The undoped stacks' and crystalline oxides' values were calculated beforehand in the DFT code, with the same PAW files. A threshold shift is the vacuum step of a blank, which is the same stack with a layer of HfO₂, less this stack's.", "check_against_measurements": "This method missed its check: for six elements, differences between mean shifts were 0.32 V off, where 0.25 was allowed and predicting no change gives 0.44. That supports a large change's direction, and not its size. The other quantities are unchecked. No measured shift was compared for B. No measured shift was compared for Zr.", "limits": "There is no silicon channel, gate metal or fixed charge, and the layer was put at the interface by hand. The potentials have no explicit long-range electrostatics. PET-MAD's energies favour large dipoles more than r²SCAN's do, so it probably exaggerates differences between layers. The slab's free faces can set its gap. The melt's height is fixed by an assumed volume for each oxide, which the added thickness mostly repeats.", "note": "This is one small glass. Its step scatters from glass to glass by 0.6 to 1.2 V, depending on the layer, so only the mean of many is a prediction. A state's shares are as the DFT code divides it among the atoms, and another division would give other shares.", "zero_of_the_shifts": "The blank only adds HfO₂ to HfO₂, which should shift nothing, yet its vacuum step lies 0.26 ± 0.05 V from that of the stack with no layer, for an unknown cause. So the zero of these shifts is unsure by about that much, and those from the blank were mostly more negative than the measured ones. This layer's mean shift is negative from the blank and positive from the stack with no layer, so the calculation doesn't show which way it moves a threshold.", "threshold_shift_of_all_cells_V": {"mean": -0.106, "standard_error": 0.074, "cells": 128, "mean_from_the_stack_with_no_layer": 0.158}, "r2SCAN": {"vacuum_step_hafnia_less_silica_eV": -1.035, "slab_gap_eV": 4.149, "highest_filled_state_shares": {"Si": 0.0, "O": 0.95, "Hf": 0.02, "B": 0.01, "Zr": 0.01}, "lowest_empty_state_shares": {"Si": 0.0, "O": 0.39, "Hf": 0.58, "B": 0.0, "Zr": 0.02}, "threshold_shift_V": 0.074, "largest_force_left_eV_per_angstrom": 0.119, "dopants": {"B": {"effective_coordination_number": 2.99, "oxygen_bond_angstrom": 1.378, "share_of_its_oxygens_on_Si": 0.33, "share_of_its_oxygens_on_Hf": 0.33}, "Zr": {"effective_coordination_number": 5.41, "oxygen_bond_angstrom": 2.073, "share_of_its_oxygens_on_Si": 0.3, "share_of_its_oxygens_on_Hf": 0.59}}, "Si_O_Si_bridges": 42, "oxygens_on_one_Si": 11, "O_O_bonds": 0}, "structure_from_the_learned_potentials": {"cell_angstrom": [10.5, 10.5, 29.0], "elements": "Si O Si O O Si Si O Si O O O O Si O Si O O O O Si O Si O O Si Si Si O O O O Si O O Si O O O Si O O O Si O Si O O O O O O O Si Si O O O O O O O Si Si Si O Si O O Si O O Hf Hf Hf Hf Hf O O O Hf Hf O Hf Hf O O O O O O Hf O O O O O O Hf Hf O Hf O O O O O O Hf O O O Hf O Hf O Hf Hf O O O O O Hf O Hf O O O O O Hf Hf O Hf Hf O O O O O O O O O B O Zr O O Zr O Zr O B O O Zr Zr O O Zr O O O O O", "tags": "11110010100100000000010111100001010100101010001010110011000111111111001122212222211122112112121211111212111212122212112122121212122112212111212211111111111111111111111", "positions_angstrom": [[7.252, 4.811, 9.079], [5.601, 2.51, 14.394], [0.143, 9.144, 12.03], [0.101, 6.568, 15.305], [0.617, 8.298, 5.743], [5.634, 7.336, 8.424], [5.574, 4.471, 11.365], [6.863, 6.361, 8.874], [9.71, 6.795, 13.93], [8.092, 10.269, 7.82], [0.619, 5.64, 5.879], [5.05, 7.997, 9.744], [3.835, 1.949, 5.253], [0.667, 4.243, 6.709], [4.625, 6.351, 7.598], [8.202, 0.136, 6.225], [4.425, 3.103, 7.495], [7.179, 9.641, 5.413], [0.771, 4.534, 8.308], [8.822, 2.155, 8.454], [4.677, 1.736, 8.333], [5.966, 4.17, 9.834], [8.435, 2.931, 7.087], [2.59, 8.608, 9.626], [4.088, 4.451, 16.433], [4.356, 6.678, 12.751], [4.076, 1.326, 11.167], [1.352, 7.004, 6.339], [7.817, 1.752, 6.102], [5.42, 7.312, 5.252], [9.778, 3.491, 6.387], [10.396, 7.757, 12.804], [3.579, 0.453, 5.896], [9.606, 2.447, 11.622], [2.006, 3.444, 6.277], [3.928, 8.724, 10.615], [9.753, 10.49, 5.745], [1.272, 7.04, 7.973], [3.976, 8.13, 12.117], [5.799, 8.831, 5.818], [2.936, 1.598, 12.258], [2.869, 7.014, 5.791], [5.498, 1.586, 11.848], [7.788, 0.97, 8.868], [6.238, 1.427, 8.657], [0.658, 9.84, 6.241], [8.512, 4.63, 10.018], [2.009, 0.063, 5.686], [0.169, 6.128, 10.328], [0.725, 9.852, 7.85], [8.03, 0.633, 10.416], [4.156, 10.266, 10.77], [3.978, 0.544, 7.474], [3.627, 3.347, 6.099], [2.702, 4.79, 11.431], [0.152, 8.972, 10.339], [5.976, 8.555, 7.411], [4.214, 4.76, 5.5], [7.401, 4.099, 7.61], [2.686, 5.534, 9.922], [8.371, 7.636, 14.301], [3.863, 1.977, 9.701], [6.361, 2.309, 12.995], [1.233, 5.766, 9.241], [8.748, 1.114, 11.822], [5.471, 6.04, 11.742], [1.122, 8.834, 9.083], [1.342, 4.002, 11.604], [4.566, 9.791, 5.335], [4.319, 6.324, 5.995], [9.533, 10.276, 12.304], [4.06, 3.89, 11.52], [6.842, 4.386, 22.216], [9.43, 2.633, 23.315], [4.179, 9.635, 23.308], [2.687, 4.156, 17.997], [9.432, 9.632, 23.312], [8.283, 0.886, 23.74], [5.433, 6.134, 21.732], [2.711, 6.135, 21.927], [1.596, 4.386, 22.219], [4.853, 6.01, 19.743], [3.97, 4.12, 19.69], [7.689, 4.511, 18.403], [9.429, 6.131, 23.314], [5.473, 4.388, 23.691], [7.121, 7.33, 16.295], [9.196, 4.466, 20.049], [0.223, 7.888, 23.681], [4.028, 7.945, 19.773], [6.65, 2.657, 18.181], [1.596, 7.886, 22.211], [1.261, 0.944, 20.112], [8.281, 4.386, 23.743], [1.311, 9.703, 18.161], [0.222, 4.381, 23.689], [1.237, 2.356, 17.869], [6.038, 0.907, 16.539], [2.63, 7.988, 18.254], [2.556, 0.829, 18.568], [3.988, 0.876, 20.005], [6.845, 7.88, 22.213], [6.393, 9.433, 17.968], [2.709, 2.638, 21.931], [6.56, 0.79, 20.003], [1.031, 1.788, 14.878], [1.352, 7.785, 19.994], [0.184, 2.628, 21.733], [5.248, 2.504, 19.671], [7.963, 6.132, 21.921], [6.581, 7.97, 20.109], [5.43, 2.644, 21.732], [6.846, 0.886, 22.213], [2.708, 9.636, 21.92], [10.31, 2.823, 19.603], [5.472, 0.887, 23.68], [5.506, 2.886, 16.317], [5.222, 9.638, 19.646], [8.283, 7.878, 23.74], [9.304, 7.908, 19.889], [7.958, 2.637, 21.926], [3.032, 7.889, 23.738], [8.925, 9.472, 17.991], [4.179, 2.637, 23.317], [3.254, 6.035, 18.394], [1.593, 0.885, 22.214], [9.312, 3.391, 17.847], [3.032, 0.884, 23.739], [6.75, 4.463, 16.397], [0.181, 9.637, 21.727], [5.473, 7.886, 23.684], [10.32, 9.701, 19.545], [10.458, 2.624, 16.294], [3.032, 4.389, 23.748], [4.181, 6.136, 23.317], [10.403, 6.204, 19.549], [5.432, 9.631, 21.725], [6.142, 6.144, 18.251], [8.998, 1.32, 16.389], [6.472, 4.374, 20.101], [0.188, 6.131, 21.734], [3.896, 2.352, 17.852], [0.223, 0.88, 23.687], [7.955, 9.633, 21.931], [1.52, 9.704, 12.634], [7.367, 8.036, 15.119], [3.818, 9.832, 18.003], [2.219, 0.647, 13.783], [9.28, 1.041, 19.4], [3.586, 10.47, 15.035], [7.77, 0.699, 17.829], [0.993, 4.647, 16.526], [7.744, 7.838, 18.412], [4.146, 7.767, 16.653], [0.639, 6.001, 16.433], [6.642, 3.802, 12.385], [8.872, 6.14, 18.122], [5.049, 9.66, 16.096], [9.874, 4.454, 11.471], [6.516, 9.061, 14.864], [9.464, 5.373, 13.213], [5.327, 6.146, 16.16], [7.714, 1.438, 13.047], [4.939, 6.578, 14.249], [1.268, 4.409, 19.678], [2.94, 5.877, 12.622], [0.903, 6.769, 17.58]]}, "structure_after_r2SCAN": {"cell_angstrom": [10.5, 10.5, 29.0], "elements": "Si O Si O O Si Si O Si O O O O Si O Si O O O O Si O Si O O Si Si Si O O O O Si O O Si O O O Si O O O Si O Si O O O O O O O Si Si O O O O O O O Si Si Si O Si O O Si O O Hf Hf Hf Hf Hf O O O Hf Hf O Hf Hf O O O O O O Hf O O O O O O Hf Hf O Hf O O O O O O Hf O O O Hf O Hf O Hf Hf O O O O O Hf O Hf O O O O O Hf Hf O Hf Hf O O O O O O O O O B O Zr O O Zr O Zr O B O O Zr Zr O O Zr O O O O O", "tags": "11110010100100000000010111100001010100101010001010110011000111111111001122212222211122112112121211111212111212122212112122121212122112212111212211111111111111111111111", "positions_angstrom": [[7.198, 4.8, 9.059], [5.357, 2.467, 14.19], [-0.016, 9.06, 11.918], [-0.315, 6.636, 15.157], [0.617, 8.298, 5.743], [5.634, 7.336, 8.424], [5.488, 4.449, 11.305], [6.863, 6.361, 8.874], [9.338, 6.758, 13.758], [8.092, 10.269, 7.82], [0.619, 5.64, 5.879], [4.995, 7.985, 9.718], [3.835, 1.949, 5.253], [0.667, 4.243, 6.709], [4.625, 6.351, 7.598], [8.202, 0.136, 6.225], [4.425, 3.103, 7.495], [7.179, 9.641, 5.413], [0.771, 4.534, 8.308], [8.822, 2.155, 8.454], [4.677, 1.736, 8.333], [5.892, 4.167, 9.777], [8.435, 2.931, 7.087], [2.496, 8.564, 9.64], [3.67, 4.365, 16.105], [4.238, 6.665, 12.642], [3.996, 1.289, 11.096], [1.352, 7.004, 6.339], [7.817, 1.752, 6.102], [5.42, 7.312, 5.252], [9.778, 3.491, 6.387], [10.076, 7.703, 12.665], [3.579, 0.453, 5.896], [9.554, 2.407, 11.625], [2.006, 3.444, 6.277], [3.855, 8.711, 10.561], [9.753, 10.49, 5.745], [1.272, 7.04, 7.973], [3.888, 8.131, 12.06], [5.799, 8.831, 5.818], [2.822, 1.528, 12.157], [2.869, 7.014, 5.791], [5.442, 1.542, 11.717], [7.788, 0.97, 8.868], [6.238, 1.427, 8.657], [0.658, 9.84, 6.241], [8.455, 4.585, 9.992], [2.009, 0.063, 5.686], [0.13, 6.106, 10.305], [0.725, 9.852, 7.85], [7.994, 0.607, 10.41], [4.099, 10.25, 10.656], [3.978, 0.544, 7.474], [3.627, 3.347, 6.099], [2.636, 4.74, 11.381], [0.005, 8.914, 10.24], [5.976, 8.555, 7.411], [4.214, 4.76, 5.5], [7.401, 4.099, 7.61], [2.664, 5.51, 9.895], [7.932, 7.506, 14.026], [3.8, 1.986, 9.657], [6.255, 2.278, 12.882], [1.214, 5.763, 9.232], [8.674, 1.089, 11.818], [5.36, 6.019, 11.651], [1.053, 8.784, 9.046], [1.281, 3.948, 11.54], [4.566, 9.791, 5.335], [4.319, 6.324, 5.995], [9.488, 10.274, 12.3], [3.991, 3.846, 11.499], [6.404, 4.361, 21.932], [8.991, 2.608, 23.03], [3.741, 9.61, 23.023], [2.29, 4.117, 17.696], [8.993, 9.607, 23.028], [7.844, 0.861, 23.456], [4.995, 6.109, 21.447], [2.273, 6.11, 21.643], [1.157, 4.361, 21.934], [4.44, 5.969, 19.474], [3.545, 4.093, 19.393], [7.303, 4.473, 18.152], [8.99, 6.106, 23.03], [5.035, 4.364, 23.406], [6.7, 7.332, 16.051], [8.781, 4.417, 19.779], [-0.216, 7.863, 23.396], [3.613, 7.897, 19.491], [6.256, 2.622, 17.93], [1.157, 7.861, 21.926], [0.844, 0.92, 19.817], [7.843, 4.361, 23.458], [0.917, 9.664, 17.872], [-0.216, 4.356, 23.404], [0.836, 2.326, 17.568], [5.674, 0.868, 16.298], [2.252, 7.963, 17.968], [2.156, 0.794, 18.282], [3.566, 0.851, 19.735], [6.406, 7.856, 21.928], [5.998, 9.396, 17.697], [2.27, 2.613, 21.646], [6.135, 0.759, 19.724], [0.685, 1.782, 14.63], [0.939, 7.77, 19.724], [-0.254, 2.603, 21.448], [4.827, 2.466, 19.395], [7.525, 6.107, 21.636], [6.17, 7.958, 19.834], [4.991, 2.619, 21.447], [6.407, 0.861, 21.928], [2.27, 9.611, 21.635], [9.915, 2.783, 19.308], [5.033, 0.862, 23.395], [5.119, 2.84, 16.081], [4.817, 9.605, 19.37], [7.844, 7.854, 23.456], [8.891, 7.877, 19.608], [7.52, 2.612, 21.642], [2.594, 7.864, 23.453], [8.54, 9.438, 17.709], [3.741, 2.612, 23.033], [2.944, 5.999, 18.006], [1.155, 0.86, 21.929], [8.911, 3.357, 17.566], [2.594, 0.859, 23.454], [6.329, 4.437, 16.184], [-0.257, 9.612, 21.442], [5.035, 7.861, 23.399], [9.926, 9.656, 19.254], [10.052, 2.612, 15.993], [2.593, 4.364, 23.463], [3.742, 6.111, 23.032], [9.993, 6.172, 19.283], [4.993, 9.606, 21.44], [5.77, 6.135, 18.022], [8.632, 1.275, 16.117], [6.04, 4.348, 19.826], [-0.25, 6.106, 21.449], [3.494, 2.314, 17.584], [-0.216, 0.856, 23.402], [7.517, 9.608, 21.646], [1.416, 9.521, 12.484], [6.947, 7.98, 14.841], [3.432, 9.804, 17.75], [1.9, 0.607, 13.589], [8.876, 1.01, 19.121], [3.213, 10.526, 14.911], [7.397, 0.666, 17.554], [0.579, 4.637, 16.252], [7.352, 7.809, 18.135], [3.722, 7.783, 16.363], [0.23, 5.986, 16.223], [6.568, 3.775, 12.305], [8.479, 6.1, 17.848], [4.713, 9.613, 15.843], [9.812, 4.399, 11.416], [6.154, 9.046, 14.556], [9.232, 5.285, 13.109], [4.889, 6.087, 16.039], [7.614, 1.422, 13.016], [4.798, 6.566, 14.129], [0.862, 4.391, 19.381], [2.828, 5.859, 12.541], [0.525, 6.716, 17.382]]}, "run_times": ["melt and quench of 2 cells with the learned potential PET-MAD, 64 runs (167 atoms): 2,121 to 6,222 s each on 4 vCPUs (AMD EPYC, Intel Xeon).", "r²SCAN relaxation, 128 runs (167 atoms): 126 to 1,137 s each on 16 vCPUs (AMD EPYC, Intel Xeon).", "HSE06 single point, 4 runs (167 atoms): 639 to 1,405 s each on 16 vCPUs (AMD EPYC, Intel Xeon)."]}